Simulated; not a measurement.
{"formula": "SrMgB2O5", "space_group": "P2_1/c", "property": "orbital make-up of the electronic states", "method": {"name": "r²SCAN, with Löwdin's projections of the states", "program": "our DFT code", "known_error": "In our tests on 61 crystals, our DFT code and VASP agreed within 0.05 eV on a centre and 1 point on a share nine times in ten, but another choice of orbitals often changes a share by 10 to 60% of itself, and typically moves a centre by 0.1 eV, or by 0.3 for an early metal's d and 0.7 for a metal's p."}, "notes": ["Our DFT code projects the states on free atoms' orbitals, made orthogonal by Löwdin's method, and our own script averages over energy, so counts and shares are approximate.", "A shell's centre is the mean energy of the middle 80% of its filled states, over all its element's atoms, and its marks are the means around their 10% and 90% points. Its count includes its share of the bonds, so a formally empty shell has one too.", "What a shell has below the lowest energy that is counted, as in the 2s bands of N, O and F, is left out, so its count can be short.", "Energies are from the valence-band top, and states are counted down to −12 eV. A shell may have gaps between its marks, so its centre is a mean and needn't be a level. Weight in a distant band can pull a mark far out, and the centre too.", "The shares of the highest filled and the lowest empty state are means over any states that are degenerate with them. Those within 0.3 eV can differ, since a flatter band nearby can outweigh that state.", "The empty d shell of Sr is projected on for the shares, and not for the counts.", "The d shell of Sr is wide enough to take in part of the neighbours' states, so its weight in the filled states can be too high.", "The remaining notes are on the crystal's structure and ground state.", "The gap in r²SCAN is typically 20 to 30% too narrow, by our tests."], "caution": "Some of these results are doubtful; see the notes after them.", "values": {"filled_shells": {"B 2p": {"electrons_per_atom": 1.1, "centre_eV": -4.24, "lower_mark_eV": -6.8, "upper_mark_eV": -2.3}, "O 2p": {"electrons_per_atom": 5.1, "centre_eV": -2.48, "lower_mark_eV": -5.8, "upper_mark_eV": -0.4}}, "shares_within_0.3_eV_of_the_valence_band_top_percent": {"O 2p": 96, "Sr 4d": 1, "B 2p": 1, "the rest": 2}, "shares_within_0.3_eV_of_the_conduction_band_bottom_percent": {"Sr 4d": 9, "O 2p": 3, "B 2p": 2, "the rest": 86}, "shares_of_the_highest_filled_state_percent": {"O 2p": 97, "Sr 4d": 1, "B 2p": 1, "the rest": 1}, "shares_of_the_lowest_empty_state_percent": {"Sr 4d": 8, "B 2p": 1, "O 2p": 1, "the rest": 90}}, "structure": {"cell": {"a": 6.466, "b": 5.333, "c": 12.036, "beta": 102.59}, "sites": [["Sr", "4e", 0.1852, 0.1097, 0.1905], ["Mg", "4e", 0.347, 0.5857, 0.3945], ["B", "4e", 0.183, 0.0904, 0.4325], ["B", "4e", 0.3558, 0.6334, 0.1172], ["O", "4e", 0.1281, 0.1817, 0.8845], ["O", "4e", 0.1514, 0.6226, 0.8699], ["O", "4e", 0.2849, 0.082, 0.5493], ["O", "4e", 0.3774, 0.6036, 0.2303], ["O", "4e", 0.3978, 0.6493, 0.5666]], "relaxed_in": "r²SCAN", "starting_structure": "a calculated one from the Materials Project"}, "ground_state": {"method": "r²SCAN", "program": "our DFT code", "energy_above_hull_meV_per_atom": 0, "magnetic_order": "none"}, "notes_on_the_results": {"notes": ["The rest of the states lies in shells that aren't named, such as most elements' outer s, or in no orbital, as between the atoms. At the conduction-band bottom it is so large that the named shells are a poor description. Most metals' empty p shells aren't projected on, so their neighbours' counts and shares take in part of that weight."]}, "run_times": {"this_property": ["Our DFT code, r²SCAN single point with density of states, 2 runs (36 atoms, 60 k-points, 495-point k-mesh for the density of states): 45 to 66 s each on 16 vCPUs (AMD EPYC).", "Of these, the runs added for the analysis of the shells (methods run: r²SCAN) used 18 vCPU-minutes.", "Of these, the runs added for the analysis of the band edges (methods run: r²SCAN) used 12 vCPU-minutes.", "A calculation may also rest on runs that weren't added for it."]}}